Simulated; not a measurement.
{"formula": "Ti2CuZn", "space_group": "P4/mmm", "property": "Bader charges", "method": {"name": "r²SCAN, with Bader's analysis of the density", "program": "our DFT code", "known_error": "In our tests on over 100 crystals, our DFT code's and VASP's mean charges of an element differed by 0.01 e in the median, and by about 0.3 e at most, in perchlorates, where our DFT code's match a calculation with all the electrons."}, "notes": ["A Bader charge is not an oxidation state: in a salt it's usually smaller, and in an alloy it also counts how the atoms share the space.", "Our own script averages the atoms' charges, and gives any maximum of the density on a bond between two like atoms of a non-metal or metalloid to those atoms.", "Electrons between the atoms, as in an electride, count as an atom's unless the density has a maximum there.", "The remaining notes are on the crystal's structure and ground state.", "r²SCAN can give a metal moments that are too large, or that the real one lacks, and can choose the wrong order."], "values": {"mean_charges_e": {"Ti": 1.06, "Cu": -1.16, "Zn": -0.96}, "mean_basin_volumes_Å3": {"Ti": 11.8, "Cu": 17.9, "Zn": 17.8}}, "structure": {"cell": {"a": 3.956, "c": 3.781}, "sites": [["Ti", "2e", 0, 0.5, 0.5], ["Cu", "1a", 0, 0, 0], ["Zn", "1c", 0.5, 0.5, 0]], "relaxed_in": "r²SCAN", "starting_structure": "a calculated one from the Alexandria database"}, "ground_state": {"method": "r²SCAN", "program": "our DFT code", "energy_above_hull_meV_per_atom": 41, "magnetic_order": "ferromagnetic"}, "run_times": {"this_property": ["Our DFT code, r²SCAN single point with Bader charges (4 atoms, 3,456 k-points, spin-polarised): 75 s on 4 vCPUs (AMD EPYC)."]}}